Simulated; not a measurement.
{"formula": "Rb3LiTl4Cl8", "space_group": "C2/m", "property": "Bader charges", "method": {"name": "r²SCAN+rVV10, with Bader's analysis of the density", "program": "our DFT code", "known_error": "In our tests on over 100 crystals, our DFT code's and VASP's mean charges of an element differed by 0.01 e in the median, and by about 0.3 e at most, in perchlorates, where our DFT code's match a calculation with all the electrons."}, "notes": ["A Bader charge is not an oxidation state: in a salt it's usually smaller, and in an alloy it also counts how the atoms share the space.", "Our own script averages the atoms' charges, and gives any maximum of the density on a bond between two like atoms of a non-metal or metalloid to those atoms.", "The values leave out spin–orbit coupling.", "The remaining notes are on the crystal's structure and ground state.", "Without spin–orbit coupling, the gap in r²SCAN+rVV10 of a halide of Tl or Pb is typically about 10% too narrow.", "With spin–orbit coupling a gap in r²SCAN+rVV10 is usually too narrow, so it needn't be nearer the real one than the gap without."], "structure": {"cell": {"a": 15.437, "b": 8.9, "c": 8.952, "beta": 124.54}, "sites": [["Rb", "2a", 0, 0, 0], ["Rb", "4e", 0.25, 0.25, 0], ["Li", "2b", 0, 0.5, 0], ["Tl", "2c", 0, 0, 0.5], ["Tl", "2d", 0, 0.5, 0.5], ["Tl", "4f", 0.25, 0.25, 0.5], ["Cl", "4i", 0.248, 0, 0.746], ["Cl", "4i", 0.2512, 0, 0.2538], ["Cl", "8j", 0.0013, 0.2821, 0.2216]], "relaxed_in": "r²SCAN+rVV10", "starting_structure": "a calculated one from the Alexandria database"}, "values": {"mean_charges_e": {"Rb": 0.84, "Li": 0.94, "Tl": 0.72, "Cl": -0.8}, "mean_basin_volumes_Å3": {"Rb": 27.2, "Li": 4.9, "Tl": 33.2, "Cl": 35.8}}, "ground_state": {"method": "r²SCAN+rVV10", "program": "our DFT code", "energy_above_hull_meV_per_atom": 75, "magnetic_order": "none"}, "run_times": {"this_property": ["Our DFT code, r²SCAN+rVV10 single point with Bader charges (16 atoms, 72 k-points): 18 s on 16 vCPUs (Intel Xeon)."]}}